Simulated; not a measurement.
{"formula": "Ca2Pt2In", "space_group": "C2/c", "property": "Bader charges", "method": {"name": "r²SCAN, with Bader's analysis of the density", "program": "our DFT code", "known_error": "In our tests on over 100 crystals, our DFT code's and VASP's mean charges of an element differed by 0.01 e in the median, and by about 0.3 e at most, in perchlorates, where our DFT code's match a calculation with all the electrons."}, "notes": ["A Bader charge is not an oxidation state: in a salt it's usually smaller, and in an alloy it also counts how the atoms share the space.", "Our own script averages the atoms' charges, and gives any maximum of the density on a bond between two like atoms of a non-metal or metalloid to those atoms.", "Electrons between the atoms, as in an electride, count as an atom's unless the density has a maximum there.", "The values leave out spin–orbit coupling."], "values": {"mean_charges_e": {"Ca": 1.4, "Pt": -1.39, "In": -0.01}, "mean_basin_volumes_Å3": {"Ca": 14.1, "Pt": 29.7, "In": 25.7}}, "structure": {"cell": {"a": 10.112, "b": 5.687, "c": 8.136, "beta": 104.57}, "sites": [["Ca", "8f", 0.1488, 0.1483, 0.1488], ["Pt", "8f", 0.1364, 0.3606, 0.503], ["In", "4e", 0, 0.6512, 0.25]], "relaxed_in": "r²SCAN", "starting_structure": "a calculated one from the Materials Project"}, "ground_state": {"method": "r²SCAN", "program": "our DFT code", "energy_above_hull_meV_per_atom": 0, "magnetic_order": "none"}, "run_times": {"this_property": ["Our DFT code, r²SCAN single point with Bader charges (10 atoms, 405 k-points): 7 s on 16 vCPUs (AMD EPYC)."]}}